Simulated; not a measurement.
{"formula": "Ti5C4N", "space_group": "R-3m", "property": "surface energy and work function", "of": {"face": "(1 0 -1 1)", "terminations": ["N, with Ti at 0.26 Å beneath it as cut", "Ti, with C at 0.26 Å, Ti at 0.52 Å, C at 0.79 Å, Ti at 1.05 Å, C at 1.32 Å, Ti at 1.58 Å and C at 1.84 Å beneath it as cut"]}, "method": {"name": "r²SCAN on a slab", "program": "dft", "known_error": "In our r²SCAN tests, work functions were 0.2 eV too low on average and up to 0.7 (37 faces of 16 crystals), and five elements' mean surface energies within 21% of measurement; compounds' are untested."}, "notes": ["The surface stress is rough: in our test on one face of a metal, it went from 0.8 to 1.9 N/m with the mesh and the thickness.", "The cut breaks 44.8 Ti–Ti (3.03 to 3.08 Å), 26.3 Ti–C (2.12 to 2.19 Å) and 7.9 Ti–N (2.17 Å) bonds per nm², for the two new faces together.", "The slab's two sides differ, so its energy and stress are their means, and any pair of numbers is in the order of the terminations.", "The slab is bare and stoichiometric. A learned potential (PET-OMat) chose its cut and starting positions, from which r²SCAN relaxed it, with its middle held. A reconstruction may have been missed, and no other thickness was tried."], "caution": "The crystal's structure or ground state is in some doubt; see the notes after the results.", "values": {"mean_surface_energy_J_per_m2": 4.03, "work_function_eV": [4.27, 3.51], "mean_tensile_surface_stress_averaged_over_directions_N_per_m": -0.6, "outer_atoms_move_out_from_slab_middle_A": [{"N": -0.28}, {"Ti": -0.16}]}, "structure": {"cell": {"a": 3.049, "c": 37.266}, "sites": [["Ti", "3a", 0, 0, 0], ["Ti", "6c", 0, 0, 0.2006], ["Ti", "6c", 0, 0, 0.3996], ["C", "6c", 0, 0, 0.1011], ["C", "6c", 0, 0, 0.2997], ["N", "3b", 0, 0, 0.5]], "relaxed_in": "r²SCAN", "starting_structure": "a calculated one, made by putting other elements into a structure from the Materials Project or the Crystallography Open Database and relaxing it with the learned potential PET-OMat", "slab": {"atoms": 40, "thickness_A": 10.5, "surface_cell": {"a": 3.05, "b": 12.55, "gamma": 97.0}}}, "ground_state": {"method": "r²SCAN", "program": "dft", "energy_above_hull_meV_per_atom": 8, "magnetic_order": "none"}, "notes_on_the_results": {"notes": ["Another cut of this face gives 3.76 J/m², as the mean of its two sides.", "Another cut of this face gives 3.8 J/m², as the mean of its two sides.", "Another cut of this face gives 3.84 J/m².", "The remaining notes are on the crystal's structure and ground state.", "The crystal lies 8 meV per atom above another structure of this formula, one from Alexandria in space group Immm."]}, "run_times": {"this_property": ["The learned potential PET-OMat, first guess at the structure, which DFT may not use (10 atoms): 11 s on 4 vCPUs (Intel Xeon).", "The learned potential PET-OMat, screening and relaxations of candidate slabs, 3 runs (at most 112 atoms): from 29 s (1 face) to 2.0 min (14 faces) on 16 vCPUs, summing to 3.7 min.", "r²SCAN relaxation in a fixed cell, 6 runs (cell with vacuum): from 14 s (20 atoms, 84 k-points, 5 steps) to 3.3 min (80 atoms, 18 k-points, 6 steps) on 16 vCPUs, summing to 8.9 min.", "r²SCAN single point, 2 runs: 84 s (50 atoms, 72 k-points, cell with vacuum) and 97 s (10 atoms, 2,232 k-points) on 4 vCPUs.", "r²SCAN single point, 8 runs: from 10 s (20 atoms, 198 k-points, cell with vacuum) to 3.0 min (80 atoms, 45 k-points, cell with vacuum) on 16 vCPUs (AMD EPYC), summing to 11 min.", "Together these used 6.6 vCPU-hours.", "These runs were for 6 cuts of its faces together."]}}